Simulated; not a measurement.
{"formula": "ScCrI6", "space_group": "P-31m", "property": "refractive index and optical absorption", "method": {"name": "r²SCAN+U+rVV10 by independent particles, moved to HSE06's gap, without excitons, local fields, phonons or spin–orbit coupling", "program": "dft", "known_error": "We have no test on magnets, and in our tests on 54 other crystals with direct gaps over 1.2 eV, it missed the refractive index measured below the gap by 3% on average."}, "notes": ["In a magnet one shift for all transitions is crude, and those within an ion's own shell, which colour many such crystals, are missing. Local fields would lower the index and the absorption most for light polarised perpendicular to its chains. If p, d or f levels of I form a band edge, spin–orbit coupling mixes them, which can brighten a weak or forbidden transition, though not one that parity forbids.", "The onsets share the error of HSE06's gap. In our tests on 44 magnetic insulators of 3d metals, HSE06 missed the measured gap, mostly an edge of absorption, by 0.7 eV on average, and was usually too wide.", "The remaining notes are on the crystal's structure and ground state.", "In our tests on five chlorides and bromides, the gap in r²SCAN with a U was up to 1.5 eV too narrow.", "With spin–orbit coupling a gap in r²SCAN+U+rVV10 is usually too narrow, so it needn't be nearer the real one than the gap without.", "r²SCAN+U+rVV10 can choose the wrong magnetic order, or give one to a crystal that really has none."], "caution": "Some of these results are doubtful; see the notes after them.", "structure": {"cell": {"a": 7.124, "c": 6.798}, "sites": [["Sc", "1a", 0, 0, 0], ["Cr", "1b", 0, 0, 0.5], ["I", "6k", 0.3145, 0, 0.2625]], "relaxed_in": "r²SCAN+U+rVV10 (U = 1 eV on Cr)", "starting_structure": "a calculated one from the Alexandria database"}, "values": {"refractive_index_at_long_wavelengths": 2.31, "electronic_permittivity": 5.32, "refractive_index_at_589_nm": 2.7, "refractive_index_at_589_nm_by_polarisation": {"across c": 2.64, "along c": 2.82}, "birefringence_at_long_wavelengths": 0.134, "birefringence_at_589_nm": 0.184, "abbe_number": null, "onset_of_direct_absorption_at_1_per_μm_eV": 2.15, "onset_above_band_gap_eV": 0.24, "onset_of_direct_absorption_at_10_per_μm_eV": 2.58, "direct_absorption_at_589_nm_per_μm": 0.42, "efficiency_of_an_ideal_solar_cell_0.5_μm_thick_by_direct_absorption_percent": 18.2}, "ground_state": {"method": "r²SCAN+U+rVV10", "program": "dft", "energy_above_hull_meV_per_atom": 40, "magnetic_order": "antiferromagnetic"}, "notes_on_the_results": {"notes": ["Every transition is moved up by 0.73 eV, which makes the least direct gap 1.96 eV, as in HSE06. The band gap in HSE06 is 1.91 eV, and without phonons nothing is absorbed between the two.", "The transition across r²SCAN+U+rVV10's least direct gap is forbidden or nearly so: its Kane energy 2|p|²/m is under 0.01 eV. The first transition at that point whose mean Kane energy is 1 eV or more lies 1.44 eV higher.", "The polarisations' onsets lie close together: their spread, from where one reaches 1 per μm to where all do, is 0.03 eV.", "Up to 9 eV, the mean ε₂, smoothed by 0.1 eV, has peaks of 3.0 at 2.7 eV, 5.7 at 4.0 eV, 5.7 at 4.6 eV and 3.2 at 6.4 eV.", "Light of 589 nm lies above the direct gap, so the index there is the real part of a complex one, which we haven't tested and which can change fast with the wavelength. The mean index rises by 0.2194 from 656 to 486 nm, for an Abbe number of 7.8, which doesn't count, since the crystal absorbs at or near those wavelengths.", "Sunlight (AM1.5G) offers 16.6 mA/cm² above the band gap of 1.91 eV, of which a film 500 nm thick on a mirror, with no reflection at its front, absorbs 12.3. With only the radiative loss of a perfect absorber with that gap, a film's efficiency would be 18.2%.", "Spin–orbit coupling, which is left out, narrows the band gap by an estimated 0.19 eV, and may move the onsets by as much. The absorption at 589 nm could then be much stronger.", "The remaining notes are on the crystal's structure and ground state.", "The crystal's relaxation began in space group C2/m with 8 atoms in the primitive cell, and ended within 0.03 Å of the higher symmetry of space group P-31m."]}, "run_times": {"this_property": ["HSE06 single point with band energies (16 atoms, 18 k-points, bands at 6 k-points, spin-polarised): 1.9 min on 32 vCPUs (Intel Xeon).", "r²SCAN+U+rVV10 single point with independent-particle optics (16 atoms, 80 k-points, 40-point k-mesh for the optics, 248 bands, k·p interpolation between the k-points, spin-polarised): 4.1 min on 16 vCPUs (Intel Xeon).", "r²SCAN+U+rVV10 single point with independent-particle optics (16 atoms, 80 k-points, 1 k-point for the optics, 48 empty bands, spin-polarised): 76 s on 16 vCPUs (Intel Xeon).", "Together these used 2.4 vCPU-hours."]}}